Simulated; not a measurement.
{"formula": "AuCrS2", "space_group": "R-3m", "property": "phonon spectrum", "method": {"name": "harmonic phonons by finite displacements in r²SCAN", "program": "The DFT code for the forces and phonopy 4.13 for the interpolation, with our own scripts for the force constants and sums", "known_error": "In our tests of r²SCAN on magnetic insulators, mostly with a U, the highest optical frequency at Γ, without any longitudinal shift, was typically 1% from the measured one and at worst 35% (17 crystals), and the entropy, which lacks the spins' part, up to 22% too low (4)."}, "notes": ["The force constants are from frozen waves at 4 distinct wavevectors, on a superlattice that is at least 7 Å across.", "The LO–TO splitting is from Born charges and ε∞ found by perturbation theory with PBEsol+U, on the crystal as relaxed in PBEsol+U, with a U of 2.8 eV on Cr, so the longitudinal modes and the highest frequency are less sure than the rest.", "On a superlattice under 10 Å across the displacements may be off by 5% or more, since it has few of the long waves on which they rest.", "The sums over the modes are given whether or not the crystal survives to each temperature, and leave out anharmonicity, thermal expansion and the spins' part.", "An instability between the calculated wavevectors could be missed, as could a weak one to a uniform strain.", "The Debye temperature is that of a Debye spectrum with the same mean frequency, and can lie far from the usual one, which rests on the sound waves.", "The dispersion's lines are in the reciprocal axes of the conventional cell, and run from Γ up to the wave that doubles the primitive cell. A point with * is interpolated, which is least sure for the lowest branches, and can make a real mode imaginary. At ζ = 0 the longitudinal modes have their shift for that direction. On a superlattice under 10 Å across, a low mode with * can be off by half or more, as one was in our test of HfVGe.", "Wavevectors q are in the reciprocal axes of the conventional cell.", "The values leave out spin–orbit coupling.", "The remaining notes are on the crystal's structure and ground state.", "With spin–orbit coupling a gap in r²SCAN is usually too narrow, so it needn't be nearer the real one than the gap without.", "r²SCAN can choose the wrong magnetic order, or give one to a crystal that really has none."], "caution": "The crystal's structure or ground state is in some doubt; see the notes after the results.", "values": {"has_imaginary_modes": false, "highest_frequency_cm-1": 426, "optical_frequencies_at_gamma_cm-1": [87, 87, 223, 254, 254, 350, 350, 423, 425], "frequencies_at_zone_boundary_cm-1": {"q = (0, 1/2, 1)": [28, 47, 96, 158, 197, 256, 286, 296, 324, 333, 392, 410], "q = (0, 0, 3/2)": [35, 35, 55, 55, 115, 200, 268, 268, 343, 343, 423, 426], "q = (1/2, 0, 1/2)": [38, 47, 104, 151, 186, 273, 286, 309, 312, 321, 387, 417]}, "dispersion_cm-1": {"(ζ, 0, 0)": {"ζ = 0": [0, 0, 0, 87, 88, 223, 254, 254, 350, 365, 423, 425], "ζ = 3/8*": [38, 47, 87, 147, 193, 250, 261, 307, 330, 332, 393, 417], "ζ = 3/4*": [45, 49, 97, 110, 181, 195, 269, 292, 333, 349, 407, 418], "ζ = 9/8*": [46, 46, 78, 89, 109, 204, 262, 277, 345, 348, 420, 421], "ζ = 3/2": [28, 47, 96, 158, 197, 256, 286, 296, 324, 333, 392, 410]}, "(ζ, ζ, 0)": {"ζ = 0": [0, 0, 0, 87, 88, 223, 254, 254, 350, 365, 423, 425], "ζ = 1/6*": [42, 45, 69, 143, 198, 201, 262, 293, 339, 346, 403, 418], "ζ = 1/4*": [40, 43, 94, 184, 198, 236, 286, 307, 317, 326, 395, 411], "ζ = 1/3*": [38, 41, 102, 186, 234, 234, 289, 306, 312, 317, 397, 404], "ζ = 1/2": [28, 47, 96, 158, 197, 256, 286, 296, 324, 333, 392, 410]}, "(0, 0, ζ)": {"ζ = 0": [0, 0, 0, 87, 87, 223, 254, 254, 350, 350, 425, 425], "ζ = 3/8*": [10, 10, 40, 84, 84, 220, 256, 256, 349, 349, 424, 425], "ζ = 3/4*": [20, 20, 74, 74, 76, 214, 261, 261, 347, 347, 423, 426], "ζ = 9/8*": [29, 29, 62, 62, 103, 205, 266, 266, 344, 344, 423, 426], "ζ = 3/2": [35, 35, 55, 55, 115, 200, 268, 268, 343, 343, 423, 426]}}, "density_of_states": {"bin_width_cm-1": 25, "percent_of_modes": [0, 16, 2, 5, 5, 2, 3, 9, 3, 3, 8, 6, 10, 10, 1, 5, 12, 0]}, "mean_frequency_cm-1": 232, "mean_frequency_by_element_cm-1": {"Au": 73, "Cr": 246, "S": 304}, "debye_temperature_of_the_mean_frequency_K": 445, "widest_gap_cm-1": 22, "branch_groups": [{"branches": 10, "range_cm-1": [0, 365], "kinetic_energy_percent": {"S": 43, "Au": 29, "Cr": 28}}, {"branches": 2, "range_cm-1": [387, 426], "kinetic_energy_percent": {"S": 87}}], "zero_point_energy_meV_per_atom": 43.1, "vibrational_free_energy_meV_per_atom": {"50 K": 42, "100 K": 38, "200 K": 21, "298 K": -5, "600 K": -126, "1000 K": -345}, "vibrational_entropy_J_per_K_mol_atoms": {"50 K": 4.7, "100 K": 10.7, "200 K": 21.5, "298 K": 29.8, "600 K": 46.1, "1000 K": 58.5}, "isochoric_heat_capacity_J_per_K_mol_atoms": {"50 K": 6.1, "100 K": 11.8, "200 K": 19.2, "298 K": 22.0, "600 K": 24.1, "1000 K": 24.6}, "isochoric_specific_heat_at_298_K_J_per_g_K": 0.281, "mean_on_site_force_constant_N_per_m": {"Au": 114, "Cr": 209, "S": 190}, "rms_displacement_along_one_axis_at_298_K_Å": {"Au": 0.125, "Cr": 0.073, "S": 0.077}, "rms_displacement_along_one_axis_at_0_K_Å": {"Au": 0.041, "Cr": 0.04, "S": 0.045}, "rms_displacement_by_axis_at_298_K_Å": {"Au": {"c": 0.067, "perpendicular to c": 0.146}, "Cr": {"c": 0.071, "perpendicular to c": 0.074}, "S": {"c": 0.066, "perpendicular to c": 0.082}}}, "structure": {"cell": {"a": 3.539, "c": 21.336}, "sites": [["Au", "3a", 0, 0, 0], ["Cr", "3b", 0, 0, 0.5], ["S", "6c", 0, 0, 0.1077]], "relaxed_in": "r²SCAN", "starting_structure": "a measured one from the Crystallography Open Database"}, "ground_state": {"method": "r²SCAN", "program": "dft", "energy_above_hull_meV_per_atom": 0, "magnetic_order": "antiferromagnetic"}, "notes_on_the_results": {"notes": ["The optical frequencies at Γ are without the shift of the longitudinal modes, which takes none above the highest.", "The zone's boundary is listed only where a wave doubles the cell. The softest mode there has 98% of its kinetic energy on Au, and moves the atoms mostly perpendicular to c. Au moves furthest.", "The forces are those of its calculated antiferromagnetic order at 0 K.", "The remaining notes are on the crystal's structure and ground state.", "Without a U, the gap in r²SCAN of a compound with moments on an open d shell can be several times too narrow."]}, "run_times": {"this_property": ["r²SCAN single point (8 atoms, 196 k-points, spin-polarised): 8 s on 4 vCPUs (AMD EPYC).", "r²SCAN single point, 18 runs (spin-polarised): from 14 s (8 atoms, 196 k-points) to 30 s (16 atoms, 98 k-points) on 16 vCPUs (AMD EPYC), summing to 6.7 min.", "PBEsol+U single point, 3 runs (8 atoms, spin-polarised): from 6 s (100 k-points) to 10 s (392 k-points) on 4 vCPUs (AMD EPYC), summing to 25 s.", "PBEsol+U relaxation (8 atoms, 128 k-points, spin-polarised, 5 steps): 13 s on 4 vCPUs (AMD EPYC).", "PBEsol+U single point with band energies, 3 runs (8 atoms, 242 k-points, spin-polarised): from 11 s (bands at 11 k-points) to 16 s (bands at 89 k-points) on 4 vCPUs (AMD EPYC), summing to 40 s.", "PBEsol+U DFPT permittivity and Born charges with their ground state (8 atoms, 121 k-points, 864-point k-mesh for the field's response in a reduced basis, 1,568-point k-mesh for the sum of the electric susceptibility, spin-polarised): 5.2 min on 32 vCPUs (AMD EPYC).", "phonopy, phonon spectrum and thermal properties from given force constants (4 atoms): 2 s on 4 vCPUs (AMD EPYC).", "phonopy, phonon density of states from given force constants (4 atoms): 2 s on 4 vCPUs (AMD EPYC).", "phonopy, phonon dispersion from given force constants (4 atoms): 2 s on 4 vCPUs (AMD EPYC).", "Together these used 4.7 vCPU-hours."]}}